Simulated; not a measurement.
{"formula": "TlUTe2Cl", "space_group": "P2_1/m", "property": "magnetic ground state among collinear orders", "method": {"name": "r²SCAN+rVV10", "program": "dft", "known_error": "On compounds of Ce, Yb and the actinides in our tests, it told rightly whether a magnet has a net moment or is an antiferromagnet in 29 of 41, and gave moments to 30 of 43 that have no magnetic order. Its competing phases and elements may have used any of our builds. Put on one zero, their energies agreed within 0.13 meV per atom in nine of ten, but about one magnetic run in fifty ended in another state."}, "notes": ["The moments are spins alone, and a site's is that within a sphere whose radius is about 0.4 of its atom's shortest bond.", "A label such as Te2 counts that element's sites, in the structure's order.", "A partly filled 5f shell has several states in r²SCAN, and a calculation can end in one that is up to 0.1 eV per atom above the lowest, with another gap and another ranking of the magnetic orders.", "The moments on uranium are the spins alone, without the orbital moment, which opposes the spin and is usually as large or larger. The real moments on uranium, and their order, may be quite different, or they may vanish.", "The fillings of the 5f orbitals in these states weren't compared, so some of the difference between them may not be a coupling of the spins.", "r²SCAN puts the filled 5f levels of uranium too high and the empty ones too low, so the real gap may be much wider than r²SCAN's. The ground state leaves out spin–orbit coupling, which may narrow or close its gap."], "caution": "Some of these results are doubtful; see the notes after them.", "values": {"magnetic_order": "antiferromagnetic", "kind_of_order_is_decided_in_this_method": true, "net_moment_μB_per_formula_unit": 0.0, "site_moments_μB": {"U": [1.93, -1.93], "Te2": [0.06, -0.06], "Cl": [0.03, -0.03]}, "list_of_orders": [{"order": "spins opposed in all of the U–U pairs at 4.36 Å, half at 4.53 Å, half at 7.34 Å and half at 7.86 Å", "energy_meV_per_magnetic_atom": -43}, {"order": "the ground state's order (spins opposed in none of the U–U pairs at 4.36 Å, all at 4.53 Å, all at 7.34 Å and all at 7.86 Å)", "energy_meV_per_magnetic_atom": -38}, {"order": "spins opposed in none of the U–U pairs at 4.36 Å, all at 4.53 Å, none at 7.34 Å and none at 7.86 Å", "energy_meV_per_magnetic_atom": -37}, {"order": "spins opposed in none of the U–U pairs at 4.36 Å, all at 4.53 Å, none at 7.34 Å and all at 7.86 Å", "energy_meV_per_magnetic_atom": -37}, {"order": "parallel spins", "energy_meV_per_magnetic_atom": 0}]}, "structure": {"cell": {"a": 9.025, "b": 4.451, "c": 9.327, "beta": 107.03}, "sites": [["Tl", "2e", 0.2564, 0.25, 0.1915], ["U", "2e", 0.1714, 0.25, 0.6875], ["Te", "2e", 0.8126, 0.25, 0.5419], ["Te", "2e", 0.87, 0.25, 0.1081], ["Cl", "2e", 0.4649, 0.25, 0.8052]], "relaxed_in": "r²SCAN+rVV10", "starting_structure": "a calculated one from the Alexandria database"}, "ground_state": {"method": "r²SCAN+rVV10", "program": "dft", "energy_above_hull_meV_per_atom": 82}, "notes_on_the_results": {"notes": ["By their coarse meshes of k-points, the list's energies can be several meV off.", "The crystal's relaxation moved far from the starting structure.", "Spins are parallel out to 4.45 Å, and opposed in all of the U–U pairs at 4.52 Å. The spins form alternating (001) layers, 3.3 to 5.6 Å apart.", "This is the lowest state found from ten collinear starts. The list's distances and energies, per U, are from rougher runs with fewer k-points, on the structure relaxed from parallel spins. With the two compared states relaxed and with the full k-points, this state lies 55 meV per U below parallel spins. The order that is lowest in the list ends 2.3 meV per U above this one. The list leaves out further states, from −37 up. In the list, the state at −38 is a metal.", "Its bands and formation energy have no values with spin–orbit coupling, since the further runs for that didn't find the crystal's gap again, even without the coupling.", "The sizes of their spin moments in μB with the coupling, and in brackets without it, are: U 1.82 (1.98)."]}}